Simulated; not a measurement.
{"molecule": "W(CO)5(PMe3)", "what": "The cross section and rate for the ionisation of pentacarbonyl(trimethylphosphine)tungsten by electrons, with its polarisability, in the gas", "formula": "C8H9O5PW", "ligands": {"CO": "carbonyl", "PMe3": "trimethylphosphine"}, "about": "Each species is calculated as one molecule in vacuum, in its lowest form found. Molecules are chosen to fill series, and some have never been made.", "series": ["The ions of W(CO)5L (L neutral), in the gas"], "method": {"structure": "The lowest form found of the neutral, a singlet, from starts that the learned potential OrbMol-v2 proposed. It was relaxed in ωB97X-D3(BJ), in PySCF.", "cross_section": "The binary-encounter-Bethe (BEB) model of Kim and Rudd (Phys. Rev. A 50, 3954), a formula with no fitted constant, on the binding and kinetic energies of Hartree–Fock orbitals from PySCF 2.15.1. Those are in def2-TZVP. The level with the largest share (100%) of the orbital that ωB97X-D3(BJ)'s ion lacks is moved to ωB97M-V's vertical ionisation energy, as is any that lies above that, and the others keep Hartree–Fock's energies, which are often too deep. The rates depend strongly on those levels, so they're rougher than the peak. It's the total over all the ions that a collision gives, but leaves out excitation followed by autoionisation. Orbitals of like energies are listed together. Atoms beyond Ne have that basis uncontracted, and SBKJC core potentials, after Huo and Kim (Chem. Phys. Lett. 319, 576). Ionisation from those cores is left out.", "on_G₀W₀'s_levels": "The same sum, on ωB97X-D3(BJ)'s orbitals in that basis, with their binding energies from PySCF's G₀W₀ (density-fitted, by analytic continuation), and with no level moved. Each estimates a band of the photoelectron spectrum, without spin–orbit coupling, though beyond about 20 eV a real band often breaks up into satellites. Levels that DFT puts deeper than 40 eV only keep DFT's energies, and are marked so. A level's make-up is Löwdin's, in the free atoms' orbitals.", "dipole_and_polarisability": "ωB97M-V without its VV10 term, in PySCF, with all electrons in x2c-TZVPPall and diffuse functions. The polarisability is the electronic part alone, from the dipole in small static fields."}, "checks_against_measurements": ["On 1 measured peak cross section of a transition metal's compound, BEB on Hartree–Fock's levels is off by 0.30 Å² (2.0%), but that is too few to judge. BEB on G₀W₀'s levels is off by 9.7%.", "The rates, and the cross sections away from the peak, aren't checked.", "On 23 measured first photoelectron bands of transition metals' compounds (mostly closed shells), G₀W₀ is off by a mean of 0.25 eV (2.6%) and at most 0.7 eV, which passes the limit of 5% that was set beforehand. Their deeper levels aren't checked.", "On 16 measured polarisabilities (of hydrides, halides, three metallocenes and OsO4), ωB97M-V is off by a mean of 0.31 Å³ (3.6%), which passes the limit of 6% that was set beforehand, as do its trends. It had no case like this one, so this counts as unchecked."], "vertical_ionisation_energy_eV": {"ωB97M-V": 7.38, "PBE0-D3(BJ)": 7.66, "r²SCAN-D4": 7.74, "B2GP-PLYP-D3(BJ)": 7.74}, "Hartree–Fock_orbitals_[binding_eV,kinetic_eV,electrons]": [[8.0, 38.6, 4, "moved to the ionisation energy"], [8.2, 39.2, 2], [11.4, 26.8, 2], [13.5, 29.1, 4], [15.4, 28.6, 2], [15.6, 38.9, 4], [16.0, 40.3, 4], [16.6, 38.2, 4], [16.7, 45.7, 6], [17.0, 37.9, 2], [17.0, 51.9, 4], [17.4, 48.6, 10], [17.5, 40.0, 2], [17.7, 47.3, 2], [19.0, 49.2, 2], [20.6, 27.6, 2], [21.5, 69.2, 6], [21.7, 68.3, 2], [22.6, 53.4, 2], [26.3, 33.5, 4], [28.9, 24.6, 2], [40.6, 77.2, 10], [52.2, 48.7, 6], [92.1, 36.3, 2], [308.2, 436.1, 16], [561.6, 794.4, 10]], "BEB_cross_section_Å²": {"8 eV": 0.292, "10 eV": 1.63, "12 eV": 2.93, "15 eV": 4.9, "20 eV": 9.81, "30 eV": 19.1, "50 eV": 27.4, "70 eV": 29.7, "100 eV": 29.6, "200 eV": 24.3, "500 eV": 14.6, "1000 eV": 8.98}, "its_peak": {"eV": 82, "Å²": 29.9}, "BEB_rate_coefficient_for_Maxwellian_electrons_m³_per_s": {"kT = 2 eV": {"value": 1.7e-15, "with_the_methods'_highest_and_lowest_ionisation_energies": [1.4e-15, 1.7e-15]}, "kT = 3 eV": {"value": 8.8e-15, "with_the_methods'_highest_and_lowest_ionisation_energies": [7.8e-15, 8.8e-15]}, "kT = 5 eV": {"value": 4.3e-14, "with_the_methods'_highest_and_lowest_ionisation_energies": [4e-14, 4.3e-14]}, "kT = 10 eV": {"value": 2e-13, "with_the_methods'_highest_and_lowest_ionisation_energies": [1.9e-13, 2e-13]}}, "on_G₀W₀'s_levels": {"G₀W₀_levels_[binding_eV,kinetic_eV,electrons,make-up]": [[7.4, 41.8, 4, "61% W 5d, 21% O 2p"], [7.7, 43.0, 2, "59% W 5d, 26% O 2p"], [10.3, 28.4, 2, "47% P 3p"], [12.5, 30.0, 4, "60% C 2p"], [13.4, 49.9, 4, "36% C 2s, 32% C 2p"], [14.2, 49.9, 2, "29% O 2p, 25% C 2p"], [14.3, 29.5, 2, "57% C 2p, 38% H 1s"], [14.7, 32.3, 4, "54% C 2p, 29% H 1s"], [14.9, 52.6, 6, "64% O 2p, 31% C 2p"], [15.1, 41.8, 2, "41% C 2p, 38% O 2p"], [15.2, 44.2, 2, "38% O 2p, 37% C 2p"], [15.2, 50.0, 8, "50% O 2p, 31% C 2p"], [15.3, 33.7, 2, "50% C 2p, 21% O 2p"], [15.5, 44.6, 6, "49% O 2p, 37% C 2p"], [15.8, 37.2, 2, "44% C 2p, 29% O 2p"], [16.2, 50.8, 2, "43% O 2p, 24% C 2p"], [18.2, 69.0, 6, "53% O 2p"], [18.4, 37.3, 2, "27% C 2p"], [18.4, 61.7, 2, "41% O 2p"], [18.9, 46.8, 2, "28% C 2s, 20% C 2p"], [23.1, 34.4, 4, "52% C 2s, 36% H 1s"], [25.0, 24.1, 2, "40% C 2s, 24% P 3s"], [34.0, 78.4, 10, "58% O 2s"], [47.2, 49.1, 6, "96% W 5p", "DFT's"], [82.7, 37.0, 2, "93% W 5s", "DFT's"], [281.8, 435.4, 16, "99% C 1s", "DFT's"], [524.9, 793.7, 10, "100% O 1s", "DFT's"]], "BEB_cross_section_Å²": {"8 eV": 0.299, "10 eV": 1.62, "12 eV": 3.04, "15 eV": 5.5, "20 eV": 12.7, "30 eV": 23.5, "50 eV": 32.5, "70 eV": 34.8, "100 eV": 34.3, "200 eV": 27.8, "500 eV": 16.6, "1000 eV": 10.2}, "its_peak": {"eV": 78, "Å²": 34.9}, "BEB_rate_coefficient_for_Maxwellian_electrons_m³_per_s": {"kT = 2 eV": 1.8e-15, "kT = 3 eV": 1e-14, "kT = 5 eV": 5.2e-14, "kT = 10 eV": 2.4e-13}, "agreement": "Its first level, at 7.44 eV, is within 1% of ωB97M-V's vertical ionisation energy without its spin–orbit shift. Its peak is 17% above that on Hartree–Fock's levels, and its rate at kT = 3 eV is 14% above theirs."}, "in_ωB97M-V": {"dipole_moment_D": 5.42, "mean_polarisability_Å³": 28.4}, "atoms_in_ωB97X-D3(BJ)_Å": "W 0.000 0.000 0.000; C -0.031 1.188 1.673; O -0.073 1.850 2.608; C -0.025 -1.200 -1.665; O -0.055 -1.871 -2.594; C 2.025 -0.133 0.097; O 3.169 -0.205 0.148; C 0.097 1.663 -1.193; O 0.104 2.596 -1.861; C -0.225 -1.660 1.189; O -0.386 -2.583 1.849; C -3.450 -0.953 0.822; P -2.456 0.221 -0.151; C -3.156 0.045 -1.822; C -3.121 1.833 0.377; H -3.215 -1.979 0.503; H -4.528 -0.771 0.697; H -3.185 -0.858 1.885; H -2.692 0.788 -2.487; H -2.923 -0.956 -2.213; H -4.247 0.190 -1.820; H -2.860 2.008 1.431; H -4.214 1.876 0.261; H -2.660 2.629 -0.226", "run_times": ["ωB97X-D3(BJ) relaxations of a neutral species, with its vibrations, and its single points in four functionals and with spin–orbit coupling, and its ions at that structure, its Hartree–Fock orbitals and its dipole in small fields, in PySCF (24 atoms): 4,198 s on 16 vCPUs (AMD EPYC).", "ωB97X-D3(BJ) single points of a neutral and its cation, with the neutral's Hartree–Fock orbitals and G0W0 levels, in PySCF (24 atoms): 978 s on 32 vCPUs (AMD EPYC)."]}